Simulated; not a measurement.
{"formula": "Cu3Ni(OH)6Br2", "space_group": "R-3m", "property": "Bader charges", "method": {"name": "r²SCAN+U (U = 3 eV on Cu and 2.4 eV on Ni), with Bader's analysis of the density", "program": "our DFT code", "known_error": "In our tests on over 100 crystals, our DFT code's and VASP's mean charges of an element differed by 0.01 e in the median, and by about 0.3 e at most, in perchlorates, where our DFT code's match a calculation with all the electrons."}, "notes": ["A Bader charge is not an oxidation state: in a salt it's usually smaller, and in an alloy it also counts how the atoms share the space.", "Our own script averages the atoms' charges, and gives any maximum of the density on a bond between two like atoms of a non-metal or metalloid to those atoms.", "The remaining notes are on the crystal's structure and ground state.", "A non-collinear magnetic order, of which none was calculated, may be lower.", "In our tests on ten oxides and oxychlorides of divalent Cu, the gap in r²SCAN with a U missed measured ones by 0.4 eV on average, and was from 1.0 too narrow to 0.4 too wide.", "r²SCAN+U can choose the wrong magnetic order, or give one to a crystal that really has none.", "Where Cu is beyond divalent, the gap and the moments can be false: r²SCAN with a U gave both to LaCuO₃, whose films are paramagnetic metals (Wang et al., arXiv:2504.07369, 2025)."], "caution": "The crystal's structure or ground state is in some doubt; see the notes after the results.", "structure": {"cell": {"a": 6.976, "c": 14.037}, "sites": [["Cu", "9d", 0.5, 0, 0.5], ["Ni", "3a", 0, 0, 0], ["O", "18h", 0.1231, 0.8769, 0.106], ["H", "18h", 0.1362, 0.8638, 0.5881], ["Br", "6c", 0, 0, 0.3101]], "relaxed_in": "r²SCAN+U (U = 3 eV on Cu and 2.4 eV on Ni)", "starting_structure": "a calculated one from the Open Quantum Materials Database"}, "values": {"mean_charges_e": {"Cu": 1.22, "Ni": 1.35, "O": -1.2, "H": 0.59, "Br": -0.65}, "mean_basin_volumes_Å3": {"Cu": 10.3, "Ni": 9.7, "O": 13.4, "H": 2.1, "Br": 31.7}}, "ground_state": {"method": "r²SCAN+U", "program": "our DFT code", "energy_above_hull_meV_per_atom": 0, "magnetic_order": "antiferromagnetic", "kind_of_order_is_decided_in_this_method": false}, "notes_on_the_results": {"notes": ["The remaining notes are on the crystal's structure and ground state.", "The magnetic order is undecided, since the lowest states are too close to rank with confidence.", "The gap depends on the order: in r²SCAN+U and on the same k-points, another state, with a net moment of 3.0 μB per formula unit, has a gap that is 0.12 eV narrower.", "In its magnetic order, a distortion strains the crystal by up to 0.2% and shifts atoms by up to 0.01 Å, which is averaged out in the structure that is given."]}, "run_times": {"this_property": ["Our DFT code, r²SCAN+U single point with Bader charges (36 atoms, 108 k-points, spin-polarised): 3.8 min on 16 vCPUs (Intel Xeon)."]}}